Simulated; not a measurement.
{"formula": "Sb8Se3S9", "space_group": "P-1", "property": "point defect", "of": {"defect": "Sb vacancy", "site": ["Sb", "2i", 0.1396, 0.8228, 0.5312]}, "method": {"name": "HSE06 supercell at one k-point, with the atoms held where r²SCAN+rVV10 left them after a search in PBEsol, and corrected for its size", "program": "VASP 6.6.1, with our DFT code for the band gap and the permittivities, and pydefect 0.10.1 for the correction", "known_error": "This sort of defect wasn't checked systematically, but donors' levels deeper than 0.1 eV were 0.3 eV from measured ones on average, and anion vacancies' 0.5 eV."}, "notes": ["At a charge of −1 or above, the vacancy's holes can bond the anions around it in many ways. So further starting structures brought those anions together, or moved one towards the empty site. The most promising new structures, if any, were also relaxed in r²SCAN+rVV10, and count where it finds them clearly lower. A still lower one isn't ruled out.", "Only the nearest neighbours are listed, so longer bonds may be left out.", "The remaining notes are on the crystal's structure and ground state.", "The gap in r²SCAN+rVV10 is typically 20 to 30% too narrow, by our tests."], "caution": "Some of these results are doubtful; see the notes after them.", "values": {"host_band_gap_eV": 1.68, "stable_charges": null, "transition_levels": [{"charges": "+3/+1", "above_valence_band_eV": null, "below_conduction_band_eV": null}, {"charges": "+1/-3", "above_valence_band_eV": null, "below_conduction_band_eV": null}]}, "structure": {"cell": {"a": 7.746, "b": 11.295, "c": 12.222, "alpha": 90.31, "beta": 108.35, "gamma": 90}, "sites": [["Sb", "2i", 0.0511, 0.4671, 0.3536], ["Sb", "2i", 0.113, 0.3342, 0.9701], ["Sb", "2i", 0.1396, 0.8228, 0.5312], ["Sb", "2i", 0.2049, 0.96, 0.1508], ["Sb", "2i", 0.3083, 0.0334, 0.8532], ["Sb", "2i", 0.3606, 0.168, 0.473], ["Sb", "2i", 0.3928, 0.6721, 0.0293], ["Sb", "2i", 0.4448, 0.5336, 0.6462], ["Se", "2i", 0.0186, 0.1958, 0.7832], ["Se", "2i", 0.0961, 0.8691, 0.944], ["Se", "2i", 0.2711, 0.3048, 0.2863], ["S", "2i", 0.0633, 0.0613, 0.3783], ["S", "2i", 0.1461, 0.3757, 0.5458], ["S", "2i", 0.187, 0.5591, 0.1204], ["S", "2i", 0.2284, 0.6893, 0.7044], ["S", "2i", 0.3143, 0.4431, 0.8739], ["S", "2i", 0.3492, 0.6203, 0.4515], ["S", "2i", 0.3983, 0.1231, 0.0468], ["S", "2i", 0.4345, 0.9414, 0.6212], ["S", "2i", 0.4776, 0.8063, 0.2051]], "relaxed_in": "r²SCAN+rVV10", "starting_structure": "an ordered model of a disordered alloy, made by putting other elements into a structure from the Materials Project or the Crystallography Open Database and relaxing it with the learned potential PET-OMat"}, "ground_state": {"method": "r²SCAN+rVV10", "program": "our DFT code", "energy_above_hull_meV_per_atom": 4, "magnetic_order": "none"}, "notes_on_the_results": {"notes": ["Charges from +3 to −3 were calculated, in a supercell of 80 atoms whose images lie 12.2 Å apart. There, at one mean-value k-point, away from Γ, VASP relaxed 39 defect structures with PBEsol, and then, with r²SCAN+rVV10, the best at each charge that the defect held. A relaxation stops, often at its first step in the second functional, once it is predicted to gain under 4 meV more in the first or 8 meV in the second, and that gain is counted. One that runs out of steps may have up to 50 meV left. The size correction (after Kumagai and Oba) uses a static permittivity of 12 to 106 by axis. Of three sites it is on the one that is lowest at a charge of −3, by 0.08 and 0.41 eV in PBEsol. Its other charges were started only there, and on another site its levels may differ. Of the eight sites that Sb has, only three were calculated.", "VASP then ran HSE06 on six of the defect's structures and on the perfect cell, with the atoms held. Those are the states that were stable in r²SCAN or might become so, and the hybrid hasn't tested any other charge. The valence-band top is the perfect cell's highest level, moved by r²SCAN's step from its k-point to the true top, and the gap of 1.7 eV is HSE06's by our DFT code. These values leave out spin–orbit coupling, which narrows the ground state's gap by 0.04 eV.", "As the Fermi level rises through the gap, the defect's charge seems to go from +3 to +1, then −3. (+3/+1) isn't settled, and came out 0.42 eV above the valence-band top and 1.26 eV below the conduction-band bottom. It takes more than one electron at once (negative U), and there the charge +2 lies 0.38 eV higher. (+1/−3) isn't settled: at a charge of −2, the search for a trapped hole found only one that has at most a quarter of its orbital on any one atom, and whose depth this method can't give. Whatever that state's energy, the charges −1 and −3 cross 0.70 eV above the valence-band top and 0.98 eV below the conduction-band bottom. The charge of +1 may not be stable at all, since the state at a charge of −2 may lie lower.", "Counting from the valence-band top, the study from r²SCAN+rVV10's energies, in the same gap, has (+3/+1) at 0.33 eV; (+1/−3) unsettled at 0.72 eV. Not all of that study's levels are settled.", "At a charge of −3, its 3 nearest S (at first 2.52 to 2.57 Å away) move by up to 0.5 Å outwards and 0.1 Å inwards. At a charge of +1, one S atom nearby moves 2.5 Å, into the empty site, and then has 2 S at 2.06 Å. At a charge of +3, one S atom nearby moves 1.7 Å towards the site, and then has 2 S at 2.04 to 2.10 Å, while 2 other S atoms move 0.9 to 1.4 Å, and 4 atoms have between them formed 3 S–S bonds of 2.04 to 2.10 Å.", "These further numbers aren't settled. By HSE06's own states, at +3, +2, +1, 0, −1 and −3, (+1/−3) lies 0.81 eV above the valence-band top."]}, "run_times": {"this_property": ["Our DFT code, r²SCAN single point, 2 runs (40 atoms): 12 s (12 k-points) and 31 s (45 k-points) on 16 vCPUs (AMD EPYC).", "Our DFT code, r²SCAN single point with band energies, 6 runs (40 atoms): from 18 s (12 k-points, bands at 15 k-points) to 62 s (12 k-points, bands at 69 k-points) on 16 vCPUs (AMD EPYC), summing to 3.8 min.", "Our DFT code, HSE06 single point with band energies (40 atoms, 6 k-points, bands at 5 k-points): 7.8 min on 32 vCPUs (AMD EPYC).", "Our DFT code, r²SCAN DFPT Γ-point phonons, permittivity and Born charges with their ground state (40 atoms, 24 k-points, further k-points of its own for the field's response): 13 min on 16 vCPUs (AMD EPYC).", "Our DFT code, r²SCAN DFPT Γ-point phonons with their ground state (40 atoms, 90 k-points): 33 min on 16 vCPUs (AMD EPYC).", "pydefect, finite-size charge corrections, 57 runs: 2 to 7 s each on 4 vCPUs, summing to 2.5 min.", "Its runs, timed or not, include those on the perfect crystal, and the semilocal search for the defect's structures."]}}